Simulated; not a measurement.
{"property": "capture of carriers at a defect's level", "host": "4H-SiC", "formula": "SiC", "space_group": "P6_3mc", "defect": "P on a site of C next to S on a site of C", "symbol": "P_C–S_C", "level": "(+2/+1)", "lies_on": "the hexagonal site of C and the quasi-cubic site of C", "series": ["Capture at the levels of P_C–S_C in 4H-SiC", "Capture at the (+2/+1) level of P_C in 4H-SiC, alone and with a neighbouring defect", "Capture at the (+2/+1) level of S_C in 4H-SiC, alone and with a neighbouring defect"], "method": "Every value is calculated by DFT, and not measured, in our plane-wave PAW DFT code. Each is under its method's name: the screened hybrid HSE06; DD-r²SCAN, which is r²SCAN with a share of 1/ε∞ = 0.151 of unscreened exact exchange; the middle-range hybrid HISS; or plain r²SCAN, whose gap is too narrow. The cell has 160 sites, on r²SCAN's lattice, with a shifted 2×2×2 k-mesh and smooth cutoffs centred on 390 eV (HSE06, DD-r²SCAN, HISS and r²SCAN). Each charge's start came from a search of many sites, shapes and spins in r²SCAN and HSE06, on an earlier build. HSE06 relaxed those starts. To find two states that a downhill path joins, one charge's structure is then given the other charge and relaxed. Each method relaxed both states at those spins, and followed each along the line through the minima, with closed shells kept unpolarised. Lower electronic states were searched for at both minima's structures, and not at the other points. The points take a looser SCF tolerance than the default, which moved a test's energy by under 0.2 meV. Where the carrier leaves its orbital on the defect, the difference of the two curves is extended as a straight line. Levels have Kumagai and Oba's correction (Phys. Rev. B 89, 195205), and count from that method's own band edges. The ions beyond the cell are added, as a second vibration that a point charge displaces, to the relaxation energies, Huang–Rhys factors, light, barriers and cross-sections. Cross-sections follow Alkauskas, Yan and Van de Walle (Phys. Rev. B 90, 075202), on each method's anharmonic curves. All take HSE06's electron–phonon coupling with the bands within 26 meV of the edge, uncorrected for the cell's charge, and a point charge's Sommerfeld factor at HSE06's harmonic mean mass. That analysis is by our own code. There is no spin–orbit coupling, dispersion term, vibrational entropy or narrowing of the gap by vibrations.", "lab_check": {"result": "This kind missed most of the marks that were set before it was compared with measurements. Only its levels passed. The figures are HSE06's, mostly for Si, Ge and GaN, and no gate oxide or silicon nitride was checked.", "levels": "Passed in HSE06 and DD-r²SCAN, and missed in the other two. 55 of 57 were found, and missed by 0.13 eV on average (10% of the gap), and by up to 0.67. DD-r²SCAN's missed by 0.13, HISS's by 0.18 and r²SCAN's by 0.28. Differences within a host missed by 0.14 eV, which is 90% of their mean size, though those over 0.2 eV had the right sign in 93% of pairs. The only three in oxides (Ga₂O₃ and ZnO) were all about 0.4 eV too shallow (34 to 71% of their depth). HSE06's gaps of GaN and AlN are 8% too narrow, and the other hybrids' 5 to 16% too wide. Oxides' gaps may be further off.", "relaxation_energies": "Missed. 20 were too large by 0.17 eV on average (53% of the measured mean), as an offset and not a factor, and the other hybrids' were larger still. In GaN about 0.07 eV of that comes from how the measured ones are defined. Changes within a host were good to 28%, and those over 0.1 eV had the right sign in 96% of pairs. Ten phonon energies were 37% too low, largely as they leave out the ions beyond the cell.", "light": "Missed. All 16 energies were too low, by 0.45 eV on average (17%; DD-r²SCAN's missed by 12% and HISS's by 11%) and by up to 1.3 in ZnO, though changes over 0.2 eV within a host all had the right sign. Ten widths in GaN were within 11% on average, but their order was unreliable.", "cross_sections": "Missed badly. 30 of 44 got a value. The 16 that release under three times their relaxation energy were off by a median factor of 10, and by up to 10⁵. The other 14 were off by a median factor of about 6,000, and by up to 10¹⁰ or more, nearly all too low, as were all 7 at attractive centres.", "barriers": "Missed. The cross-sections' own had a value for only 11, which missed by 0.02 eV on average, or as much as their size. Of the 16 classical barriers on the curves, 8 were under 0.1 eV, and the rest were 0.12 to 2.3 eV. So a high barrier or a small cross-section here doesn't show that the real capture is slow."}, "known_error": "A random sample, of 69 levels of 25 defects, was repeated in HSE06 in a cell about twice as large, at one k-point. In gaps over 2 eV the levels moved by 0.3% of the gap on average, the relaxation energies by 1.5% of their mean and the barriers by 5% of theirs. In narrower gaps those were 1.3%, 7% and 27%, the last mostly in a few cases. Cross-sections typically moved under twofold, but at worst by over 10⁵ (in Ge). By the later, fuller set of those repeats, about one in nine distances between the minima, and one in seven Huang–Rhys factors, moved by 10% or more. Searching 26 crossings in all coordinates changed their barriers by about 20% of their mean, and lowered 5 by over 0.1 eV. In a small cell, VASP's HSE06 repeated 172 sums of the two relaxation energies to 0.3% of their mean in the wider gaps, and to 0.5% in the narrower. In one more it ended in another electronic state, and was 55% higher. A barrier that rests on an extended curve is rough. Searching 61 defects again, with three times the random moves, found a lower state at 7 of their 183 stable charges (4%).", "definitions": "Q is the mass-weighted distance along the straight line from the higher charge's minimum (x = 0) to the lower's (x = 1). A charge's relaxation energy is its energy at the other's structure above its own minimum. Its phonon energy is from the cell's curvature along Q about that minimum, and its Huang–Rhys factor counts the phonons in its relaxation. A barrier on the curves is the least classical energy at which the two states meet, with the carrier at its band's edge. Tunnelling or a crossing off the line can make a real activation energy far lower, and a repulsive centre's field adds to it. Marcus's is (released − λ)²/4λ, for the mean relaxation energy λ, where the two are within twofold. A capture is inverted if it releases more than the final charge's relaxation energy. Light's energies are vertical ones, between the level and that band's edge. They're given where they lie in the gap and both charges keep the carrier on the defect, and don't show that it glows. A width is at half height, for a Gaussian. It takes one vibration along the line for all those in the cell, and so is narrower than they would give wherever soft and stiff ones both take part. A cross-section is for direct capture by many phonons alone, into one final structure, and is the coefficient over √(3kT/m), with the density-of-states mass. It leaves out capture through excited or hydrogen-like states, other vibrations, Auger capture and light, so a real one can be far larger. The carrier is taken to be in its band, though many oxides trap holes by themselves. A host's atom between the sites, with an empty site beside it, has sometimes just swung aside by about 1 Å, with its bonds whole. A small v is a vacancy.", "band_gap_eV": {"HSE06": 3.14, "DD-r²SCAN": 3.5, "HISS": 3.68, "r²SCAN": 2.61}, "level_above_valence_band_eV": {"HSE06": 2.4, "DD-r²SCAN": 2.59, "HISS": 2.81, "r²SCAN": 1.99}, "distance_between_the_minima_u½Å": {"HSE06": 1.47, "DD-r²SCAN": 1.37, "HISS": 1.43, "r²SCAN": 1.38}, "longest_move_of_an_atom_Å": {"HSE06": 0.25, "DD-r²SCAN": 0.23, "HISS": 0.24, "r²SCAN": 0.23}, "part_of_each_relaxation_energy_from_ions_beyond_the_cell_eV": 0.09, "states": [{"charge": 2, "net_spin_μB": 1, "structure_in_HSE06": "One P lies on a 4-fold site of C, with 4 Si at 2.10 to 2.15 Å. One S lies on a 4-fold site of C, with 4 Si at 2.18 to 2.32 Å. Those two atoms are 3.12 Å apart.", "relaxation_energy_eV": {"HSE06": 0.52, "DD-r²SCAN": 0.55, "HISS": 0.61, "r²SCAN": 0.47}, "phonon_energy_meV": {"HSE06": 37, "DD-r²SCAN": 43, "HISS": 43, "r²SCAN": 38}, "Huang_Rhys_factor": {"HSE06": 12.0, "DD-r²SCAN": 12.0, "HISS": 13.0, "r²SCAN": 11.0}}, {"charge": 1, "net_spin_μB": 0, "structure_in_HSE06": "One P lies on a 4-fold site of C, with 4 Si at 2.09 to 2.14 Å. One S lies on a 4-fold site of C, with 4 Si at 2.16 to 2.55 Å. Those two atoms are 3.07 Å apart. Of the host's other atoms, these have drawn together: Si–Si from 3.08 to 2.44 Å and Si–Si from 3.08 to 2.44 Å.", "relaxation_energy_eV": {"HSE06": 0.34, "DD-r²SCAN": 0.39, "HISS": 0.44, "r²SCAN": 0.29}, "phonon_energy_meV": {"HSE06": 41, "DD-r²SCAN": 45, "HISS": 47, "r²SCAN": 39}, "Huang_Rhys_factor": {"HSE06": 6.9, "DD-r²SCAN": 7.4, "HISS": 8.2, "r²SCAN": 5.9}}], "electron_capture": {"reaction": "P_C–S_C(+2) + e⁻ → P_C–S_C(+1)", "centre": "attractive", "energy_released_eV": {"HSE06": 0.74, "DD-r²SCAN": 0.91, "HISS": 0.87, "r²SCAN": 0.61}, "barrier_rests_on_an_extended_curve_in": "HSE06, DD-r²SCAN, HISS and r²SCAN", "barrier_on_the_curves_eV": {"DD-r²SCAN": "0.2 to 0.3, by where the extension begins"}, "Marcus's_barrier_eV": {"HSE06": 0.06, "DD-r²SCAN": 0.1, "HISS": 0.06, "r²SCAN": 0.04}, "emitted_light_eV": {"HSE06": 0.4, "DD-r²SCAN": 0.53, "HISS": 0.43, "r²SCAN": 0.32}, "its_width_at_0_K_eV": {"HSE06": 0.28, "DD-r²SCAN": 0.3, "HISS": 0.31}, "absorbed_light_that_frees_the_carrier_eV": {"HSE06": 1.26, "DD-r²SCAN": 1.47, "HISS": 1.48, "r²SCAN": 1.08}, "direct_multiphonon_cross_section_at_300_K_cm²": {"HSE06": 4.7e-14, "HISS": 3.9e-14, "r²SCAN": 8.8e-14}, "its_range_among_the_hybrids_in_decades": 0.1, "in_HSE06": {"coupling_eV_per_u½Å": 0.095, "coupling_taken_at": "P_C–S_C(+1)", "Sommerfeld_factor_at_300_K": 19.0, "coefficient_at_300_K_cm³_per_s": 9.2e-07, "cross_section_cm²": {"150 K": 6.6e-14, "450 K": 4.7e-14}, "its_activation_energy_near_300_K_eV": -0.01}}, "hole_capture": {"reaction": "P_C–S_C(+1) + h⁺ → P_C–S_C(+2)", "centre": "repulsive", "energy_released_eV": {"HSE06": 2.4, "DD-r²SCAN": 2.59, "HISS": 2.81, "r²SCAN": 1.99}, "barrier_on_the_curves_eV": {"HISS": "over 2.5"}, "Marcus's_barrier_eV": {"HSE06": 2.25, "DD-r²SCAN": 2.38, "HISS": 2.48, "r²SCAN": 1.71}, "emitted_light_eV": {"HSE06": 1.88, "DD-r²SCAN": 2.03, "HISS": 2.2, "r²SCAN": 1.52}, "its_width_at_0_K_eV": {"HSE06": 0.42, "DD-r²SCAN": 0.44, "HISS": 0.46, "r²SCAN": 0.41}, "absorbed_light_that_frees_the_carrier_eV": {"HSE06": 2.74, "DD-r²SCAN": 2.98, "HISS": 3.25, "r²SCAN": 2.28}, "doubts_on_the_cross_section": "In HSE06 the capture releases over three times its relaxation energy, where one vibration gives far too little, and other routes usually take over.", "direct_multiphonon_cross_section_at_300_K_cm²": {"HSE06": "under 1e-24", "DD-r²SCAN": "under 1e-24", "HISS": "under 1e-24", "r²SCAN": "under 1e-24"}, "in_HSE06": {"coupling_eV_per_u½Å": 0.0081, "coupling_taken_at": "P_C–S_C(+2)", "Sommerfeld_factor_at_300_K": 0.0028}}, "agreement_between_methods": {"the_level_lies": {"in the gap's upper half": "HSE06, DD-r²SCAN, HISS and r²SCAN"}, "the_lower_barrier_on_the_curves_is": {"the electron's": "HSE06, HISS and r²SCAN"}, "the_electron's_capture_is": {"inverted": "HSE06, DD-r²SCAN, HISS and r²SCAN"}, "the_hole's_capture_is": {"inverted": "HSE06, DD-r²SCAN, HISS and r²SCAN"}, "range_of_λ_among_the_hybrids_as_percent_of_its_mean": 20}, "atoms_in_HSE06": {"orbital_that_takes_the_carrier": "By Löwdin's projections at x = 0.5 and one k-point, which can make like atoms differ, it has 30% on Si1 (mostly p), and 16% on the half of the atoms that is furthest from the defect.", "bonds_and_near_distances_that_change_most_Å_from_+2_to_+1": ["Si1–Si8 2.679 → 2.443", "Si1–Si9 2.678 → 2.445", "Si1–S1 2.323 → 2.547", "Si8–C3 1.881 → 1.920", "Si9–C2 1.882 → 1.920", "C1–Si10 1.875 → 1.847"], "columns": "atom | place at x = 0, in Å from the defect's middle | move to x = 1, in Å | moments at x = 0 and 1, in μB | Bader charges likewise", "nearest_atoms": ["P1 | 0.75 0.43 1.30 | -0.01 -0.01 -0.02 | 0.07 0.00 | -2.15 -2.17", "S1 | -0.75 -0.43 -1.30 | 0.02 0.01 0.02 | 0.04 0.00 | -1.60 -1.56", "Si1 | 1.20 0.69 -0.74 | 0.20 0.12 0.07 | 0.22 0.00 | 2.50 2.01", "Si2 | 0.76 2.46 1.99 | 0.00 -0.01 0.00 | 0.01 0.00 | 2.81 2.80", "Si3 | 2.52 -0.57 1.99 | -0.01 0.01 0.00 | 0.01 0.00 | 2.81 2.81", "Si4 | -1.02 -0.59 1.98 | 0.00 0.00 0.00 | 0.03 0.00 | 2.80 2.79", "Si5 | -0.79 -2.48 -0.55 | -0.01 0.02 -0.01 | 0.01 0.00 | 2.84 2.85", "Si6 | -2.55 0.55 -0.55 | 0.01 -0.02 -0.01 | 0.01 0.00 | 2.84 2.84", "Si7 | -0.79 -0.45 -3.48 | -0.01 0.00 0.04 | 0.01 0.00 | 2.86 2.86", "Si8 | 3.87 0.45 -0.64 | -0.04 0.04 0.01 | 0.06 0.00 | 2.84 2.80", "Si9 | 2.32 3.13 -0.64 | 0.01 -0.05 0.01 | 0.06 0.00 | 2.84 2.80", "C1 | 3.85 2.22 -1.27 | 0.05 0.03 -0.03 | 0.03 0.00 | -2.87 -2.87", "C2 | 2.30 4.90 -1.27 | 0.00 -0.01 0.01 | 0.01 0.00 | -2.86 -2.85", "C3 | 5.39 -0.45 -1.27 | -0.01 0.01 0.01 | 0.01 0.00 | -2.86 -2.85", "Si10 | 5.38 3.10 -0.64 | 0.01 0.01 -0.01 | 0.01 0.00 | 2.86 2.87"]}, "curves_in_HSE06": {"columns": "x | Q in u½Å | the cell's energy in eV above its own minimum, of P_C–S_C(+2) | of P_C–S_C(+1). Brackets mark a point that the curve leaves out, as one charge's electrons are changing their state there or before it, and a dash one that wasn't obtained.", "points": ["-2.27 | -3.34 | 2.640 | –", "-1.90 | -2.79 | 1.504 | –", "-1.49 | -2.19 | 0.721 | (1.074)", "-0.61 | -0.89 | 0.109 | (0.453)", "0.00 | 0.00 | 0.000 | 0.255", "0.25 | 0.37 | 0.023 | 0.165", "0.50 | 0.74 | 0.098 | 0.084", "0.75 | 1.10 | 0.230 | 0.024", "1.00 | 1.47 | 0.430 | 0.000", "1.62 | 2.39 | 1.283 | 0.222", "1.99 | 2.93 | 2.077 | 0.640", "2.39 | 3.52 | 3.249 | 1.435", "2.78 | 4.09 | 4.761 | 2.634"]}, "host_crystal": {"primitive_cell_Å": ["3.0779 0.0000 0.0000", "-1.5390 2.6655 0.0000", "0.0000 0.0000 10.0772"], "supercell_matrix": [[0, 4, 0], [2, -1, -1], [-5, -2, 0]], "nearest_image_Å": 12.3, "means_over_directions_in_r²SCAN": {"optical_permittivity": 6.64, "static_permittivity": 10.0, "mean_longitudinal_optical_phonon_meV": 121}, "masses_of_one_band_and_valley_in_HSE06": {"electron": {"density_of_states": 0.35, "harmonic_mean": 0.34}, "hole": {"density_of_states": 1.6, "harmonic_mean": 0.68}}}, "notes_on_the_results": {"notes_with_values_in_HSE06_unless_they_name_another_method": ["In the search for starts this pair at +2 and +1 lay above its separated parts at every Fermi level, so there it isn't bound, and would last only while they can't move."]}, "run_times": ["HSE06 relaxation and search for lower electronic states in our DFT code, 3 runs (160 atoms): 24 to 34 s each on one H100.", "HSE06 in our DFT code: both charges' relaxations, the points of both curves, and the searches for lower electronic states (160 atoms): 204 s on one H100.", "HSE06 relaxation of the perfect supercell, and band edges in the primitive cell, in our DFT code (160 atoms): 12 s on one H200.", "HSE06 electron–phonon couplings with the band edges in our DFT code (160 atoms): 111 s on one H100.", "DD-r²SCAN in our DFT code: both charges' relaxations, the points of both curves, and the searches for lower electronic states (160 atoms): 253 s on one H100.", "DD-r²SCAN relaxation of the perfect supercell, and band edges in the primitive cell, in our DFT code (160 atoms): 15 s on one H100.", "HISS in our DFT code: both charges' relaxations, the points of both curves, and the searches for lower electronic states (160 atoms): 275 s on one H100.", "HISS relaxation of the perfect supercell, and band edges in the primitive cell, in our DFT code (160 atoms): 33 s on one H200.", "r²SCAN in our DFT code: both charges' relaxations, the points of both curves, and the searches for lower electronic states (160 atoms): 1,040 s on 32 vCPUs (AMD EPYC 9755).", "r²SCAN relaxation of the perfect supercell, and band edges in the primitive cell, in our DFT code (160 atoms): 17 s on 32 vCPUs (AMD EPYC)."]}